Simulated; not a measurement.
{"series": "A molecule breaks one of a surface atom's bonds (the proton's relay: none; the surface: Ge(111), with one H on each top Ge atom; the site: 1; the bond: to *Ge (a back bond); the atom's end groups: HCl₂; the atom's bonds to the solid: 1; the added atom: Si)", "what_changes": "the etchant", "about": "These values are gathered from the members' own records, and the series may have further members that aren't given here. A pair of members is compared in the methods that have both. The methods disagree on it if two put it in opposite orders, each by more than any stated margin, and it's otherwise too close to tell if one is within that margin. Signs are counted likewise. A percentage is null where the mean size is within the margin. Agreement between methods doesn't show that they're right.", "quantities": [{"quantity": "the barrier from the lowest earlier minimum on the surface to the saddle, in eV", "methods_and_checks": ["Plane-wave PAW DFT on slabs in VASP 6.6.1, with no zero-point terms. A learned potential proposed the structures, r²SCAN+rVV10 converged them, and any other method is a single point on those. Where 17 saddles from the same search were set against experiments, mostly for small molecules on silicon and metals, r²SCAN+rVV10's energy from the gas was off by 0.38 eV on average (70% of their mean size), and too low in 16. Against seven measured activation energies of eliminations from silanes, halodisilanes and germanes in the gas, r²SCAN+rVV10 with zero-point terms was off by 0.18 eV on average (8%), and missed our mark on the changes between like reactions (0.28 eV off, or about 100% of their mean size). On those molecules ωB97M-V (7%) and CCSD(T) (5%) met our marks. The highest step of one atom's removal didn't predict the measured activation energies of eight whole etches of Si and SiO₂, and missed our mark. Three of those, all by halogens or their atoms, had a stage for which no path to a stable product was found, and the other five were off by 0.8 eV on average (about 80%). These checks, and any counts of repeated searches, are from calculations in our DFT code, another code. The quickest 26 of 28 steps that were searched afresh in both codes had the same sort of outcome, though in one a search found only a part of the path. Their r²SCAN+rVV10 barriers and other energies differed by a mean 0.018 eV (under 2%), and by at most 0.05 eV but for two reaction energies (0.13 and 0.28 eV), whose searches probably found different products. The other 2 weren't compared. RPBE has no dispersion term, so can put a state that dispersion binds, as it does a large adsorbed molecule, far too high. The methods' agreement is therefore also counted without it. A value “on a cluster” is a hybrid's on the slab, corrected to the named method on a cluster that is cut from it, and so isn't independent of that hybrid's."], "members": [{"member": "HCl", "r²SCAN+rVV10": 1.47, "HSE06-D3(BJ)": 1.61, "rev-vdW-DF2": 1.41, "RPBE": 1.63, "ωB97M-V on a cluster": 1.76}, {"member": "HF", "r²SCAN+rVV10": 1.47, "HSE06-D3(BJ)": 1.66, "rev-vdW-DF2": 1.44, "RPBE": 1.54, "ωB97M-V on a cluster": 1.7}, {"member": "H₂O", "r²SCAN+rVV10": 1.27, "HSE06-D3(BJ)": 1.41, "rev-vdW-DF2": 1.2, "RPBE": 1.23, "ωB97M-V on a cluster": 1.43}], "agreement": {"margin": 0.03, "all methods but RPBE and ωB97M-V on a cluster": {"on_each_member's_sign": {"agree": 3, "disagree": 0}, "on_each_pair's_order": {"agree": 2, "disagree": 0, "too_close_to_tell": 1}}, "all methods": {"on_each_member's_sign": {"agree": 3, "disagree": 0}, "on_each_pair's_order": {"agree": 2, "disagree": 1}}, "HSE06-D3(BJ) against r²SCAN+rVV10": {"on_each_member's_sign": {"agree": 3, "disagree": 0}, "on_each_pair's_order": {"agree": 2, "disagree": 0, "too_close_to_tell": 1}, "mean_difference": 0.157, "mean_absolute_difference_as_percent_of_the_mean_size": 11.2, "mean_absolute_difference_in_changes_between_members_as_percent_of_their_mean_size": 25.0}, "rev-vdW-DF2 against r²SCAN+rVV10": {"on_each_member's_sign": {"agree": 3, "disagree": 0}, "on_each_pair's_order": {"agree": 2, "disagree": 0, "too_close_to_tell": 1}, "mean_difference": -0.0533, "mean_absolute_difference_as_percent_of_the_mean_size": 3.8, "mean_absolute_difference_in_changes_between_members_as_percent_of_their_mean_size": 20.0}, "RPBE against r²SCAN+rVV10": {"on_each_member's_sign": {"agree": 3, "disagree": 0}, "on_each_pair's_order": {"agree": 2, "disagree": 0, "too_close_to_tell": 1}, "mean_difference": 0.0633, "mean_absolute_difference_as_percent_of_the_mean_size": 6.4, "mean_absolute_difference_in_changes_between_members_as_percent_of_their_mean_size": 100.0}, "ωB97M-V on a cluster against r²SCAN+rVV10": {"on_each_member's_sign": {"agree": 3, "disagree": 0}, "on_each_pair's_order": {"agree": 2, "disagree": 0, "too_close_to_tell": 1}, "mean_difference": 0.227, "mean_absolute_difference_as_percent_of_the_mean_size": 16.2, "mean_absolute_difference_in_changes_between_members_as_percent_of_their_mean_size": 65.0}}}, {"quantity": "the largest rise on the whole way from the reactants to the products, any desorption included, in eV", "methods_and_checks": ["Plane-wave PAW DFT on slabs in VASP 6.6.1, with no zero-point terms. A learned potential proposed the structures, r²SCAN+rVV10 converged them, and any other method is a single point on those. Where 17 saddles from the same search were set against experiments, mostly for small molecules on silicon and metals, r²SCAN+rVV10's energy from the gas was off by 0.38 eV on average (70% of their mean size), and too low in 16. Against seven measured activation energies of eliminations from silanes, halodisilanes and germanes in the gas, r²SCAN+rVV10 with zero-point terms was off by 0.18 eV on average (8%), and missed our mark on the changes between like reactions (0.28 eV off, or about 100% of their mean size). On those molecules ωB97M-V (7%) and CCSD(T) (5%) met our marks. The highest step of one atom's removal didn't predict the measured activation energies of eight whole etches of Si and SiO₂, and missed our mark. Three of those, all by halogens or their atoms, had a stage for which no path to a stable product was found, and the other five were off by 0.8 eV on average (about 80%). These checks, and any counts of repeated searches, are from calculations in our DFT code, another code. The quickest 26 of 28 steps that were searched afresh in both codes had the same sort of outcome, though in one a search found only a part of the path. Their r²SCAN+rVV10 barriers and other energies differed by a mean 0.018 eV (under 2%), and by at most 0.05 eV but for two reaction energies (0.13 and 0.28 eV), whose searches probably found different products. The other 2 weren't compared. RPBE has no dispersion term, so can put a state that dispersion binds, as it does a large adsorbed molecule, far too high. The methods' agreement is therefore also counted without it. A value “on a cluster” is a hybrid's on the slab, corrected to the named method on a cluster that is cut from it, and so isn't independent of that hybrid's."], "members": [{"member": "HCl", "r²SCAN+rVV10": 1.47, "HSE06-D3(BJ)": 1.61, "rev-vdW-DF2": 1.41, "RPBE": 1.69, "ωB97M-V on a cluster": 1.76}, {"member": "HF", "r²SCAN+rVV10": 1.47, "HSE06-D3(BJ)": 1.66, "rev-vdW-DF2": 1.44, "RPBE": 1.54, "ωB97M-V on a cluster": 1.7}, {"member": "H₂O", "r²SCAN+rVV10": 1.27, "HSE06-D3(BJ)": 1.41, "rev-vdW-DF2": 1.2, "RPBE": 1.29, "ωB97M-V on a cluster": 1.43}], "agreement": {"margin": 0.03, "all methods but RPBE and ωB97M-V on a cluster": {"on_each_member's_sign": {"agree": 3, "disagree": 0}, "on_each_pair's_order": {"agree": 2, "disagree": 0, "too_close_to_tell": 1}}, "all methods": {"on_each_member's_sign": {"agree": 3, "disagree": 0}, "on_each_pair's_order": {"agree": 2, "disagree": 1}}, "HSE06-D3(BJ) against r²SCAN+rVV10": {"on_each_member's_sign": {"agree": 3, "disagree": 0}, "on_each_pair's_order": {"agree": 2, "disagree": 0, "too_close_to_tell": 1}, "mean_difference": 0.157, "mean_absolute_difference_as_percent_of_the_mean_size": 11.2, "mean_absolute_difference_in_changes_between_members_as_percent_of_their_mean_size": 25.0}, "rev-vdW-DF2 against r²SCAN+rVV10": {"on_each_member's_sign": {"agree": 3, "disagree": 0}, "on_each_pair's_order": {"agree": 2, "disagree": 0, "too_close_to_tell": 1}, "mean_difference": -0.0533, "mean_absolute_difference_as_percent_of_the_mean_size": 3.8, "mean_absolute_difference_in_changes_between_members_as_percent_of_their_mean_size": 20.0}, "RPBE against r²SCAN+rVV10": {"on_each_member's_sign": {"agree": 3, "disagree": 0}, "on_each_pair's_order": {"agree": 2, "disagree": 0, "too_close_to_tell": 1}, "mean_difference": 0.103, "mean_absolute_difference_as_percent_of_the_mean_size": 7.4, "mean_absolute_difference_in_changes_between_members_as_percent_of_their_mean_size": 100.0}, "ωB97M-V on a cluster against r²SCAN+rVV10": {"on_each_member's_sign": {"agree": 3, "disagree": 0}, "on_each_pair's_order": {"agree": 2, "disagree": 0, "too_close_to_tell": 1}, "mean_difference": 0.227, "mean_absolute_difference_as_percent_of_the_mean_size": 16.2, "mean_absolute_difference_in_changes_between_members_as_percent_of_their_mean_size": 65.0}}}, {"quantity": "the saddle's energy from the gas, in eV", "methods_and_checks": ["Plane-wave PAW DFT on slabs in VASP 6.6.1, with no zero-point terms. A learned potential proposed the structures, r²SCAN+rVV10 converged them, and any other method is a single point on those. Where 17 saddles from the same search were set against experiments, mostly for small molecules on silicon and metals, r²SCAN+rVV10's energy from the gas was off by 0.38 eV on average (70% of their mean size), and too low in 16. Against seven measured activation energies of eliminations from silanes, halodisilanes and germanes in the gas, r²SCAN+rVV10 with zero-point terms was off by 0.18 eV on average (8%), and missed our mark on the changes between like reactions (0.28 eV off, or about 100% of their mean size). On those molecules ωB97M-V (7%) and CCSD(T) (5%) met our marks. The highest step of one atom's removal didn't predict the measured activation energies of eight whole etches of Si and SiO₂, and missed our mark. Three of those, all by halogens or their atoms, had a stage for which no path to a stable product was found, and the other five were off by 0.8 eV on average (about 80%). These checks, and any counts of repeated searches, are from calculations in our DFT code, another code. The quickest 26 of 28 steps that were searched afresh in both codes had the same sort of outcome, though in one a search found only a part of the path. Their r²SCAN+rVV10 barriers and other energies differed by a mean 0.018 eV (under 2%), and by at most 0.05 eV but for two reaction energies (0.13 and 0.28 eV), whose searches probably found different products. The other 2 weren't compared. RPBE has no dispersion term, so can put a state that dispersion binds, as it does a large adsorbed molecule, far too high. The methods' agreement is therefore also counted without it. A value “on a cluster” is a hybrid's on the slab, corrected to the named method on a cluster that is cut from it, and so isn't independent of that hybrid's."], "members": [{"member": "HCl", "r²SCAN+rVV10": 1.27, "HSE06-D3(BJ)": 1.37, "rev-vdW-DF2": 1.2, "RPBE": 1.69, "ωB97M-V on a cluster": 1.55}, {"member": "HF", "r²SCAN+rVV10": 1.24, "HSE06-D3(BJ)": 1.46, "rev-vdW-DF2": 1.23, "RPBE": 1.52, "ωB97M-V on a cluster": 1.51}, {"member": "H₂O", "r²SCAN+rVV10": 1.06, "HSE06-D3(BJ)": 1.22, "rev-vdW-DF2": 1.02, "RPBE": 1.29, "ωB97M-V on a cluster": 1.26}], "agreement": {"margin": 0.03, "all methods but RPBE and ωB97M-V on a cluster": {"on_each_member's_sign": {"agree": 3, "disagree": 0}, "on_each_pair's_order": {"agree": 2, "disagree": 0, "too_close_to_tell": 1}}, "all methods": {"on_each_member's_sign": {"agree": 3, "disagree": 0}, "on_each_pair's_order": {"agree": 2, "disagree": 1}}, "HSE06-D3(BJ) against r²SCAN+rVV10": {"on_each_member's_sign": {"agree": 3, "disagree": 0}, "on_each_pair's_order": {"agree": 2, "disagree": 0, "too_close_to_tell": 1}, "mean_difference": 0.16, "mean_absolute_difference_as_percent_of_the_mean_size": 13.4, "mean_absolute_difference_in_changes_between_members_as_percent_of_their_mean_size": 57.1}, "rev-vdW-DF2 against r²SCAN+rVV10": {"on_each_member's_sign": {"agree": 3, "disagree": 0}, "on_each_pair's_order": {"agree": 2, "disagree": 0, "too_close_to_tell": 1}, "mean_difference": -0.04, "mean_absolute_difference_as_percent_of_the_mean_size": 3.4, "mean_absolute_difference_in_changes_between_members_as_percent_of_their_mean_size": 28.6}, "RPBE against r²SCAN+rVV10": {"on_each_member's_sign": {"agree": 3, "disagree": 0}, "on_each_pair's_order": {"agree": 2, "disagree": 0, "too_close_to_tell": 1}, "mean_difference": 0.31, "mean_absolute_difference_as_percent_of_the_mean_size": 26.1, "mean_absolute_difference_in_changes_between_members_as_percent_of_their_mean_size": 90.5}, "ωB97M-V on a cluster against r²SCAN+rVV10": {"on_each_member's_sign": {"agree": 3, "disagree": 0}, "on_each_pair's_order": {"agree": 2, "disagree": 0, "too_close_to_tell": 1}, "mean_difference": 0.25, "mean_absolute_difference_as_percent_of_the_mean_size": 21.0, "mean_absolute_difference_in_changes_between_members_as_percent_of_their_mean_size": 38.1}}}, {"quantity": "the adsorption energy, in eV", "methods_and_checks": ["Plane-wave PAW DFT on slabs in VASP 6.6.1, with no zero-point terms. A learned potential proposed the structures, r²SCAN+rVV10 converged them, and any other method is a single point on those. Where 17 saddles from the same search were set against experiments, mostly for small molecules on silicon and metals, r²SCAN+rVV10's energy from the gas was off by 0.38 eV on average (70% of their mean size), and too low in 16. Against seven measured activation energies of eliminations from silanes, halodisilanes and germanes in the gas, r²SCAN+rVV10 with zero-point terms was off by 0.18 eV on average (8%), and missed our mark on the changes between like reactions (0.28 eV off, or about 100% of their mean size). On those molecules ωB97M-V (7%) and CCSD(T) (5%) met our marks. The highest step of one atom's removal didn't predict the measured activation energies of eight whole etches of Si and SiO₂, and missed our mark. Three of those, all by halogens or their atoms, had a stage for which no path to a stable product was found, and the other five were off by 0.8 eV on average (about 80%). These checks, and any counts of repeated searches, are from calculations in our DFT code, another code. The quickest 26 of 28 steps that were searched afresh in both codes had the same sort of outcome, though in one a search found only a part of the path. Their r²SCAN+rVV10 barriers and other energies differed by a mean 0.018 eV (under 2%), and by at most 0.05 eV but for two reaction energies (0.13 and 0.28 eV), whose searches probably found different products. The other 2 weren't compared. RPBE has no dispersion term, so can put a state that dispersion binds, as it does a large adsorbed molecule, far too high. The methods' agreement is therefore also counted without it. A value “on a cluster” is a hybrid's on the slab, corrected to the named method on a cluster that is cut from it, and so isn't independent of that hybrid's."], "members": [{"member": "HCl", "r²SCAN+rVV10": -0.2, "HSE06-D3(BJ)": -0.24, "rev-vdW-DF2": -0.21, "RPBE": 0.06, "ωB97M-V on a cluster": -0.21}, {"member": "HF", "r²SCAN+rVV10": -0.23, "HSE06-D3(BJ)": -0.2, "rev-vdW-DF2": -0.21, "RPBE": -0.02, "ωB97M-V on a cluster": -0.19}, {"member": "H₂O", "r²SCAN+rVV10": -0.2, "HSE06-D3(BJ)": -0.19, "rev-vdW-DF2": -0.19, "RPBE": 0.05, "ωB97M-V on a cluster": -0.17}], "agreement": {"margin": 0.03, "all methods but RPBE and ωB97M-V on a cluster": {"on_each_member's_sign": {"agree": 3, "disagree": 0}, "on_each_pair's_order": {"agree": 0, "disagree": 0, "too_close_to_tell": 3}}, "all methods": {"on_each_member's_sign": {"agree": 0, "disagree": 2, "too_close_to_tell": 1}, "on_each_pair's_order": {"agree": 0, "disagree": 1, "too_close_to_tell": 2}}, "HSE06-D3(BJ) against r²SCAN+rVV10": {"on_each_member's_sign": {"agree": 3, "disagree": 0}, "on_each_pair's_order": {"agree": 0, "disagree": 0, "too_close_to_tell": 3}, "mean_difference": 0.0, "mean_absolute_difference_as_percent_of_the_mean_size": 12.7, "mean_absolute_difference_in_changes_between_members_as_percent_of_their_mean_size": null}, "rev-vdW-DF2 against r²SCAN+rVV10": {"on_each_member's_sign": {"agree": 3, "disagree": 0}, "on_each_pair's_order": {"agree": 0, "disagree": 0, "too_close_to_tell": 3}, "mean_difference": 0.00667, "mean_absolute_difference_as_percent_of_the_mean_size": 6.3, "mean_absolute_difference_in_changes_between_members_as_percent_of_their_mean_size": null}, "RPBE against r²SCAN+rVV10": {"on_each_member's_sign": {"agree": 0, "disagree": 2, "too_close_to_tell": 1}, "on_each_pair's_order": {"agree": 0, "disagree": 0, "too_close_to_tell": 3}, "mean_difference": 0.24, "mean_absolute_difference_as_percent_of_the_mean_size": 114.3, "mean_absolute_difference_in_changes_between_members_as_percent_of_their_mean_size": null}, "ωB97M-V on a cluster against r²SCAN+rVV10": {"on_each_member's_sign": {"agree": 3, "disagree": 0}, "on_each_pair's_order": {"agree": 0, "disagree": 0, "too_close_to_tell": 3}, "mean_difference": 0.02, "mean_absolute_difference_as_percent_of_the_mean_size": 12.7, "mean_absolute_difference_in_changes_between_members_as_percent_of_their_mean_size": null}}}, {"quantity": "the reaction energy, in eV", "methods_and_checks": ["Plane-wave PAW DFT on slabs in VASP 6.6.1, with no zero-point terms. A learned potential proposed the structures, r²SCAN+rVV10 converged them, and any other method is a single point on those. Where 17 saddles from the same search were set against experiments, mostly for small molecules on silicon and metals, r²SCAN+rVV10's energy from the gas was off by 0.38 eV on average (70% of their mean size), and too low in 16. Against seven measured activation energies of eliminations from silanes, halodisilanes and germanes in the gas, r²SCAN+rVV10 with zero-point terms was off by 0.18 eV on average (8%), and missed our mark on the changes between like reactions (0.28 eV off, or about 100% of their mean size). On those molecules ωB97M-V (7%) and CCSD(T) (5%) met our marks. The highest step of one atom's removal didn't predict the measured activation energies of eight whole etches of Si and SiO₂, and missed our mark. Three of those, all by halogens or their atoms, had a stage for which no path to a stable product was found, and the other five were off by 0.8 eV on average (about 80%). These checks, and any counts of repeated searches, are from calculations in our DFT code, another code. The quickest 26 of 28 steps that were searched afresh in both codes had the same sort of outcome, though in one a search found only a part of the path. Their r²SCAN+rVV10 barriers and other energies differed by a mean 0.018 eV (under 2%), and by at most 0.05 eV but for two reaction energies (0.13 and 0.28 eV), whose searches probably found different products. The other 2 weren't compared. RPBE has no dispersion term, so can put a state that dispersion binds, as it does a large adsorbed molecule, far too high. The methods' agreement is therefore also counted without it. A value “on a cluster” is a hybrid's on the slab, corrected to the named method on a cluster that is cut from it, and so isn't independent of that hybrid's."], "members": [{"member": "HCl", "r²SCAN+rVV10": -0.47, "HSE06-D3(BJ)": -0.2, "rev-vdW-DF2": -0.36, "RPBE": -0.81, "ωB97M-V on a cluster": -0.36}, {"member": "HF", "r²SCAN+rVV10": -0.98, "HSE06-D3(BJ)": -0.62, "rev-vdW-DF2": -0.8, "RPBE": -1.25, "ωB97M-V on a cluster": -0.87}, {"member": "H₂O", "r²SCAN+rVV10": -0.61, "HSE06-D3(BJ)": -0.29, "rev-vdW-DF2": -0.46, "RPBE": -0.87, "ωB97M-V on a cluster": -0.51}], "agreement": {"margin": 0.03, "all methods but RPBE and ωB97M-V on a cluster": {"on_each_member's_sign": {"agree": 3, "disagree": 0}, "on_each_pair's_order": {"agree": 3, "disagree": 0}}, "all methods": {"on_each_member's_sign": {"agree": 3, "disagree": 0}, "on_each_pair's_order": {"agree": 3, "disagree": 0}}, "HSE06-D3(BJ) against r²SCAN+rVV10": {"on_each_member's_sign": {"agree": 3, "disagree": 0}, "on_each_pair's_order": {"agree": 3, "disagree": 0}, "mean_difference": 0.317, "mean_absolute_difference_as_percent_of_the_mean_size": 46.1, "mean_absolute_difference_in_changes_between_members_as_percent_of_their_mean_size": 17.6}, "rev-vdW-DF2 against r²SCAN+rVV10": {"on_each_member's_sign": {"agree": 3, "disagree": 0}, "on_each_pair's_order": {"agree": 3, "disagree": 0}, "mean_difference": 0.147, "mean_absolute_difference_as_percent_of_the_mean_size": 21.4, "mean_absolute_difference_in_changes_between_members_as_percent_of_their_mean_size": 13.7}, "RPBE against r²SCAN+rVV10": {"on_each_member's_sign": {"agree": 3, "disagree": 0}, "on_each_pair's_order": {"agree": 3, "disagree": 0}, "mean_difference": -0.29, "mean_absolute_difference_as_percent_of_the_mean_size": 42.2, "mean_absolute_difference_in_changes_between_members_as_percent_of_their_mean_size": 15.7}, "ωB97M-V on a cluster against r²SCAN+rVV10": {"on_each_member's_sign": {"agree": 3, "disagree": 0}, "on_each_pair's_order": {"agree": 3, "disagree": 0}, "mean_difference": 0.107, "mean_absolute_difference_as_percent_of_the_mean_size": 15.5, "mean_absolute_difference_in_changes_between_members_as_percent_of_their_mean_size": 2.0}}}]}